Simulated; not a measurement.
{"formula": "Sc3NiZn", "space_group": "Cmcm", "property": "electric field gradients and quadrupole couplings", "method": {"name": "r²SCAN", "program": "our DFT code", "known_error": "In our tests on 74 crystals, none a known magnet or with a U, 83 quadrupole couplings lay typically 10% from the measured ones, but small ones can be far off, and in four salts with nearly degenerate d orbitals Fe's Mössbauer splittings were mostly 1.6 to 3 times too large."}, "notes": ["The gradients are for atoms at rest. Vzz is the tensor's principal value of largest size. A coupling is the size of eQVzz/h, for the isotope's tabulated quadrupole moment Q (Stone, IAEA, INDC(NDS)-0833, 2021). A site's number counts its element's sites in the structure's order.", "The gradient at Ni is less sure than the known error says. In our repeats of gradients over 0.3 × 10²¹ V/m² that passed our other checks, our DFT code's and VASP's sizes differed by over a quarter at 17 of 48 sites of Ni and 12 of 44 of Ir, against 4% of all others.", "The gradients are those of the magnetic state, whose order, uneven filling of the orbitals or slight distortion can give a site a gradient or an asymmetry that the structure's symmetry forbids. Where it makes a site's atoms differ, the largest is given. An NQR line leaves out the hyperfine field of that order, which would split it."], "caution": "Some of these results are doubtful; see the notes after them.", "structure": {"cell": {"a": 4.585, "b": 17.674, "c": 4.59}, "sites": [["Sc", "4c", 0, 0.0667, 0.25], ["Sc", "4c", 0, 0.2497, 0.25], ["Sc", "4c", 0, 0.4322, 0.25], ["Ni", "4c", 0, 0.6603, 0.25], ["Zn", "4c", 0, 0.8425, 0.25]], "relaxed_in": "r²SCAN", "starting_structure": "a calculated one from the Alexandria database"}, "values": {"sites": {"Sc1": {"Vzz_1e21_V_per_m2": -0.09, "asymmetry": 0.75, "Vzz_axis": "along a", "isotope": "45Sc", "quadrupole_coupling_size_MHz": 0.462, "highest_NQR_line_MHz": 0.093}, "Sc2": {"Vzz_1e21_V_per_m2": 0.18, "asymmetry": 0.11, "Vzz_axis": "along b", "isotope": "45Sc", "quadrupole_coupling_size_MHz": 0.942, "highest_NQR_line_MHz": 0.202}, "Sc3": {"Vzz_1e21_V_per_m2": -0.31, "asymmetry": 0.64, "Vzz_axis": "along c", "isotope": "45Sc", "quadrupole_coupling_size_MHz": 1.63, "highest_NQR_line_MHz": 0.335}, "Ni": {"Vzz_1e21_V_per_m2": 0.7, "asymmetry": 0.25, "isotope": "61Ni", "quadrupole_coupling_size_MHz": 2.76, "highest_NQR_line_MHz": 1.39}, "Zn": {"Vzz_1e21_V_per_m2": -1.11, "asymmetry": 0.02, "isotope": "67Zn", "quadrupole_coupling_size_MHz": 3.28, "highest_NQR_line_MHz": 0.984}}}, "ground_state": {"method": "r²SCAN", "program": "our DFT code", "energy_above_hull_meV_per_atom": 61, "magnetic_order": "antiferromagnetic", "kind_of_order_is_decided_in_this_method": false}, "notes_on_the_results": {"notes": ["At Sc1, a coarser mesh of k-points changes the gradient by 12%.", "At Sc2, a coarser mesh of k-points changes the gradient by 13%.", "At Ni and Zn, a coarser mesh of k-points may change the gradient by up to a quarter, or by 0.04 × 10²¹ V/m² where it is small.", "The remaining notes are on the crystal's structure and ground state.", "The magnetic order is undecided, since the lowest states are too close to rank with confidence. DFT often gives a metal weak moments that the real one lacks, so this one's may not be real."]}, "run_times": {"this_property": ["Our DFT code, r²SCAN single point with electric field gradients, 2 runs (20 atoms, spin-polarised): 1.7 min (256 k-points) and 2.0 min (528 k-points) on 16 vCPUs (AMD EPYC)."]}}